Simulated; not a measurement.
{"formula": "FeNi2Au", "space_group": "Pmmm", "property": "Bader charges", "method": {"name": "r²SCAN, with Bader's analysis of the density", "program": "our DFT code", "known_error": "In our tests on over 100 crystals, our DFT code's and VASP's mean charges of an element differed by 0.01 e in the median, and by about 0.3 e at most, in perchlorates, where our DFT code's match a calculation with all the electrons."}, "notes": ["A Bader charge is not an oxidation state: in a salt it's usually smaller, and in an alloy it also counts how the atoms share the space.", "Our own script averages the atoms' charges, and gives any maximum of the density on a bond between two like atoms of a non-metal or metalloid to those atoms.", "Electrons between the atoms, as in an electride, count as an atom's unless the density has a maximum there.", "The values leave out spin–orbit coupling.", "The remaining notes are on the crystal's structure and ground state.", "r²SCAN puts the magnetic metals Cr, Fe and Co too low in energy beside many of their compounds, so one that has been made can seem unstable, most of all where that element is among its competing phases.", "r²SCAN can give a metal moments that are too large, or that the real one lacks, and can choose the wrong order."], "values": {"mean_charges_e": {"Fe": 0.53, "Ni": -0.03, "Au": -0.47}, "mean_basin_volumes_Å3": {"Fe": 10.5, "Ni": 11.4, "Au": 17.7}}, "structure": {"cell": {"a": 2.756, "b": 3.228, "c": 5.723}, "sites": [["Fe", "1a", 0, 0, 0], ["Ni", "2t", 0.5, 0.5, 0.2178], ["Au", "1c", 0, 0, 0.5]], "relaxed_in": "r²SCAN", "starting_structure": "a calculated one from the Alexandria database"}, "ground_state": {"method": "r²SCAN", "program": "our DFT code", "energy_above_hull_meV_per_atom": 78, "magnetic_order": "ferromagnetic"}, "run_times": {"this_property": ["Our DFT code, r²SCAN single point with Bader charges (4 atoms, 4,080 k-points, spin-polarised): 68 s on 16 vCPUs (Intel Xeon)."]}}